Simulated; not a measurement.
{"formula": "Cr3Ir", "space_group": "Pm-3n", "property": "relaxed structure and ground state", "method": {"name": "optB88-vdW", "program": "VASP 6.6.1", "in_general": "The crystal is relaxed with density functional theory in VASP, a plane-wave PAW code, using optB88-vdW, a nonlocal van der Waals functional, with spin. DFT starts from a learned potential's guess (PET-MAD or PET-OMat) where that lies near the starting structure, and from the starting structure too where the guess goes far. A few collinear magnetic orders are tried wherever a moment survives, and the relaxation keeps the starting symmetry unless such an order lowers it. All this is at 0 K, for perfectly ordered crystals, without zero-point energy, spin–orbit coupling or a Hubbard U. VASP gives the energies, forces and stresses, and our own optimiser moves the atoms and the cell, with the stress corrected for the finite cutoff.", "caveats": ["This functional's exchange is a GGA's, which makes a magnetic insulator's gap far too narrow, or closes it. In our test rev-vdW-DF2 gave NiCl₂ 1.0 eV, where HSE06 gave 4.2."]}, "notes": ["This functional's exchange is a GGA's, which makes a magnetic insulator's gap far too narrow, or closes it. In our test rev-vdW-DF2 gave NiCl₂ 1.0 eV, where HSE06 gave 4.2."], "structure": {"cell": {"a": 4.665}, "sites": [["Cr", "6c", 0.25, 0, 0.5], ["Ir", "2a", 0, 0, 0]], "relaxed_in": "optB88-vdW", "starting_structure": "a measured one from the Crystallography Open Database", "before_relaxation": {"space_group": "Pm-3n", "cell": {"a": 4.685}, "sites": [["Cr", "6c", 0.25, 0, 0.5], ["Ir", "2a", 0, 0, 0]]}}, "values": {"volume_Å3_per_atom": 12.69, "density_g_per_cm3": 11.39, "formation_energy_eV_per_atom": -0.077, "band_gap_eV": 0.0, "magnetic_order": "antiferromagnetic", "net_spin_moment_μB_per_formula_unit": 0.0, "largest_atomic_spin_moment_μB": 1.04}, "measured": ["Measured at an unlisted temperature: a = 4.685 Å (Flükiger et al., Journal of Physics and Chemistry of Solids 32, 459, 1971; COD 1524369). The relaxed volume is 1.3% smaller."], "notes_on_the_results": {"notes": ["Relaxed Cr₃Ir: space group Pm-3n, 8 atoms in the primitive cell, 12.69 Å³ per atom, 11.39 g/cm³", "Neighbours: Cr has 10 Cr (2 at 2.33 and 8 at 2.86 Å) and 4 Ir at 2.61 Å. Ir has 12 Cr at 2.61 Å [icosahedron].", "Formation energy: −0.077 eV per atom, from antiferromagnetic bcc Cr (space group Im-3m) and fcc Ir (space group Fm-3m).", "Magnetism: antiferromagnetic, with no net moment. Spins are opposed in all of the Cr–Cr pairs at 2.33 Å and in half at 2.86 Å. The spins form alternating (111) layers, 1.3 Å apart. The moments within atomic spheres, whose radii are about 0.4 of each atom's shortest bond and so grow with it, are Cr ±1.04 μB.", "This is the lowest state found from 18 collinear starts. On the structure relaxed from parallel spins, rougher runs with fewer k-points give the states these energies in meV per Cr, by the share of Cr–Cr pairs that are opposed: this order (all at 2.32 Å, half at 2.84 Å and none at 4.64 Å), −11.2; 2/3 at 2.32 Å, 1/3 at 2.84 Å and 2/3 at 4.64 Å (0.3 to 1.0 μB on Cr), −1.0; all at 2.32 Å and none at 4.64 Å (0.7 μB on only 1/3 of the Cr), −0.9; all at 2.32 Å and 2/3 at 4.64 Å (0.9 μB on only 1/3 of the Cr), −0.3; no moments, 0. With each relaxed and with the full k-points, this state lies 16.5 meV per Cr below the state without moments. The list leaves out further states, from −4.4 up.", "This order strains the crystal by up to 0.7%, which is averaged out in the structure above.", "Band gap (optB88-vdW): none, so it is a metal. The density of states at the Fermi level, averaged over about 0.1 eV, is 1.23 per eV per atom."]}, "run_times": {"this_calculation": ["VASP, optB88-vdW single point, 16 runs (8 atoms): from 35 s (256 k-points, light settings) to 4.4 min (500 k-points, spin-polarised) on 16 vCPUs, summing to 33 min.", "VASP, optB88-vdW single point, 7 runs (16 atoms, 128 k-points, spin-polarised, light settings): 4.0 to 12 min each on 32 vCPUs, summing to 44 min.", "The learned potential PET-OMat, finite-difference Hessian to precondition DFT's relaxation, 4 runs (8 atoms): 7 to 9 s each on 4 vCPUs (Intel Xeon), summing to 32 s.", "VASP, optB88-vdW relaxation, 4 runs (8 atoms, 256 k-points): from 1.9 min (3 steps) to 15 min (spin-polarised, 5 steps) on 16 vCPUs (AMD EPYC), summing to 25 min.", "VASP, optB88-vdW single point with band energies (8 atoms, 500 k-points, bands at 125 k-points, spin-polarised): 7.0 min on 16 vCPUs (AMD EPYC).", "Together these used 41 vCPU-hours."]}}